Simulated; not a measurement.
{"formula": "Cu3RuO6", "space_group": "R-3", "property": "magnetic ground state among collinear orders", "method": {"name": "r²SCAN", "program": "dft", "known_error": "On oxides and halides that come out as metals without a U in our tests, it told rightly whether a magnet has a net moment or is an antiferromagnet in 25 of 44, and gave moments to 32 of 38 that have no magnetic order. Its competing phases and elements may have used any of our builds. Put on one zero, their energies agreed within 0.13 meV per atom in nine of ten, but about one magnetic run in fifty ended in another state."}, "notes": ["The moments are spins alone, and a site's is that within a sphere whose radius is about 0.4 of its atom's shortest bond. That holds only a third to three quarters of a 4d or 5d ion's spin.", "A label such as Ru1 counts that element's sites, in the structure's order.", "r²SCAN binds monovalent Cu in oxides too weakly against divalent Cu and the metal, by about 0.1 eV for each Cu atom in our test against measurement. So it makes Cu₂O unstable against CuO and Cu, though the real one is stable.", "Without a U, r²SCAN can turn an insulating oxide or halide with moments into a metal.", "r²SCAN can give a metal moments that are too large, or that the real one lacks, and can choose the wrong order."], "caution": "Some of these results are doubtful; see the notes after them.", "values": {"magnetic_order": "ferrimagnetic", "kind_of_order_is_decided_in_this_method": true, "net_moment_μB_per_formula_unit": 1.0, "magnetisation_T": 0.12, "site_moments_μB": {"Cu": -0.29, "Ru1": 1.15, "Ru2": 1.2, "O1": 0.06}, "spin_polarisation_at_fermi_level_percent": -93, "whole_band_gap_of_the_insulating_spin_eV": 0.49, "list_of_orders": [{"order": "parallel spins on Ru1 and Ru2 with Cu opposed", "energy_meV_per_magnetic_atom": 0}, {"order": "spins opposed in all of the Ru1–Ru2 pairs at 4.56 Å", "energy_meV_per_magnetic_atom": 40}, {"order": "spins opposed in half of the Ru1–Ru2 pairs at 4.56 Å", "energy_meV_per_magnetic_atom": 93}, {"order": "no moments", "energy_meV_per_magnetic_atom": 321}]}, "structure": {"cell": {"a": 8.74, "c": 9.125}, "sites": [["Cu", "18f", 0.0324, 0.2909, 0.2], ["Ru", "3a", 0, 0, 0], ["Ru", "3b", 0, 0, 0.5], ["O", "18f", 0.0114, 0.8143, 0.6122], ["O", "18f", 0.0242, 0.8354, 0.1284]], "relaxed_in": "r²SCAN", "starting_structure": "a calculated one from the Alexandria database"}, "ground_state": {"method": "r²SCAN", "program": "dft", "energy_above_hull_meV_per_atom": 79}, "notes_on_the_results": {"notes": ["By their coarse meshes of k-points, the list's energies can be several meV off.", "The polarisation is averaged over about 0.1 eV, and is negative since it favours the minority spin.", "The pairs that O bridges at over 140° are Cu–O–Ru at 3.65 Å (142°), all opposed.", "This is the lowest state found from 14 collinear starts. The list's distances and energies, per Ru, are from rougher runs with fewer k-points, on the structure relaxed from parallel spins. With the two compared states relaxed and with the full k-points, the best other state whose large spins aren't parallel lies 33 meV per Ru higher.", "The Ru ions lie on a symmetry axis and, by a rough count from the net moment, may have their d level partly filled. Uniform strains that split it led to no clearly lower state, but no run started from a Jahn–Teller distortion that alternates from ion to ion. So r²SCAN could have missed a gap that needs such a distortion, or an order of the orbitals or charges.", "It is a half-metal, with its gap in the majority spin. The polarisation's average reaches an edge of that gap, so the polarisation isn't a half-metal's 100% in the other spin, and the crystal may only be near one.", "The ground state leaves out spin–orbit coupling, which is strong on Ru, and can change or remove the moments, and with them the order and any gap."]}}